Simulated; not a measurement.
{"formula": "GdPdCd", "space_group": "P-62m", "property": "optical response and colour of a metal", "method": {"name": "r²SCAN", "program": "dft", "known_error": "In our tests on 21 metals, its reflectance near 633 nm missed the measured one by 4 percentage points in the median, but by 19 to 28 in copper, TiN and AuAl₂, and in an earlier test by 38 in VN."}, "notes": ["The spectrum is that of independent particles, without local fields or spin–orbit coupling. The free electrons' damping isn't calculated, but taken as 0.1 eV. The transitions between bands are smeared by 0.1 eV, and their lifetimes, which would smooth peaks and dips, are left out.", "A reflectance is a flat surface's at normal incidence, and the colour is that of its mirror reflection in daylight. They and ε are means over polarisations. The film is free-standing and has that mean ε, and the sunlight is AM1.5G. The sphere is far smaller than the wavelength, and a value for a range is a mean over photon energy. The dip is the lowest clear local minimum from 390 to 750 nm, and its place is only rough.", "These are the figures of the magnetic order that is given, and can change much with that order. The plasma energy and colour can be far off if the moments are false. r²SCAN misplaces the f levels of Gd, so the transitions from or to them are unreliable.", "The lowest plasmon is taken as the first energy at which ε₁ rises through zero with an ε₂ under 2, or under 5 if that zero is sharp. The strongest peak of energy loss can lie far higher. Over 8 eV ε₁ often grazes zero, so the plasmon can be many eV wide, and another zero could have counted. Its energy hasn't been tested against measurement.", "The remaining notes are on the crystal's structure and ground state.", "r²SCAN can choose the wrong magnetic order in a metal."], "caution": "The crystal's structure or ground state is in some doubt; see the notes after the results.", "values": {"unscreened_plasma_energy_of_free_electrons_eV": 3.47, "least_unscreened_plasma_energy_over_polarisations_eV": 3.07, "polarisation_of_plasmon_and_onset": "along c", "lowest_plasmon_eV": 11.35, "interband_onset_eV": null, "reflectance_percent": {"450 nm": 43, "550 nm": 54, "633 nm": 57, "650 nm": 57}, "permittivity_at_633_nm": {"ε1": -4.9, "ε2": 16}, "dip_in_reflectance": {"wavelength_nm": 420, "reflectance_percent": 41}, "interband_ε2": {"0.5 eV": 98, "0.75 eV": 52, "1 eV": 31, "1.25 eV": 23, "1.5 eV": 17, "2 eV": 15, "3 eV": 10, "5 eV": 6.8}, "plasmonic_quality_−ε1/ε2_at_633_nm": 0.31, "colour_CIELAB": {"L*": 78, "a*": 1, "b*": 11, "C*": 11}, "sunlight_absorbed_by_an_opaque_piece_percent": 40, "daylight_through_a_10_nm_film_percent": 34, "width_of_hyperbolic_range_eV": 0.0, "absorption_of_a_small_sphere_in_water_um2_per_um3": {"400 to 700 nm": 22, "700 to 1350 nm": 6.4}, "mean_interband_ε2_from_800_to_2500_nm": 38}, "structure": {"cell": {"a": 7.605, "c": 3.949}, "sites": [["Gd", "3f", 0.4065, 0, 0], ["Pd", "1a", 0, 0, 0], ["Pd", "2d", "1/3", "2/3", 0.5], ["Cd", "3g", 0.7452, 0, 0.5]], "relaxed_in": "r²SCAN", "starting_structure": "a measured one from the Crystallography Open Database"}, "ground_state": {"method": "r²SCAN", "program": "dft", "energy_above_hull_meV_per_atom": 0, "magnetic_order": "ferromagnetic", "kind_of_order_is_decided_in_this_method": false}, "notes_on_the_results": {"notes": ["The free electrons' plasma energy is 3.47 eV (3.1 across c and 4.2 along c). The plasmon is given for light polarised along c, where the crystal conducts best. That polarisation's ε₁ first rises through zero at 2.64 eV, but with an ε₂ of 8.6 that is too damped to count as a plasmon. The lowest zero that is sharp, or has little loss, is the plasmon at 11.35 eV.", "For light polarised along c, the ε₂ of the transitions between bands is already over 1 at 0.3 eV, the lowest energy that is looked at, so no onset is given. A clear window, in which it stays under 1 just above the plasmon, is looked for only where the plasmon lies under 5 eV.", "At 633 nm, depending on the polarisation, it reflects 58% across c and 54% along c, a contrast of 4 points.", "The absorption of a small sphere of it in water has no strong, clear peak between 0.5 and 5 eV, but rises to 70 μm² per μm³ by 5 eV. The sphere's plasmon needs ε₁ near −3.5 and a small ε₂.", "From 2.65 eV to 2.95 eV, ε₁ is negative for one polarisation and positive for another. But to count as hyperbolic it has to be larger in size than ε₂ in both, and no such range is 0.05 eV wide. Within that stretch it comes nearest at 2.78 eV, where ε is −1.5 + 9.1i across c and 1.5 + 9.2i along c.", "The remaining notes are on the crystal's structure and ground state.", "The magnetic order is undecided, since the lowest states are too close to rank with confidence."]}, "run_times": {"this_property": ["r²SCAN single point with independent-particle optics (9 atoms, 686 k-points, 108 empty bands, spin-polarised): 43 min on 16 vCPUs (AMD EPYC)."]}}